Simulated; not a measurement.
{"formula": "AmBrCl2", "space_group": "Pm", "property": "magnetic ordering temperature, exchange couplings and magnons", "method": {"name": "r²SCAN+rVV10 fit to collinear orders' energies, with a classical Monte Carlo", "program": "The DFT code and UppASD 6.0.2", "known_error": "Our tests had too few crystals with such spins to give its error."}, "notes": ["These values belong to the calculated collinear order, which may well not be the real one, and another order would have others.", "The couplings are from the energies of collinear orders, with the relaxed crystal held. 16 runs were made, in cells of up to 32 atoms. The k-meshes have 24 to 96 points.", "The Curie–Weiss temperature is much rougher than an ordering temperature, and can have the wrong sign where couplings compete.", "With the same couplings, quantum spins S would have mean-field and Curie–Weiss temperatures (S + 1)/S times as large as these classical ones.", "An element's sites are numbered as they come in the structure.", "The remaining notes are on the crystal's structure and ground state.", "Nearly all the compounds of Am from which the hull is built are copies of like elements' compounds, so a missing competing phase is likelier than usual.", "A partly filled 5f shell has several states in r²SCAN, and a calculation can end in one that is up to 0.1 eV per atom above the lowest, with another gap and another ranking of the magnetic orders. In our tests against measurement, r²SCAN bound trivalent americium too weakly, by about 0.8 eV for each Am atom, and tetravalent by 0.4. So it can make americium divalent where it really isn't.", "The ground state's moments on americium are the spins alone, without the orbital moments that spin–orbit coupling brings. In trivalent americium, the usual kind, the orbital moment cancels the spin, so americium may really have no moment.", "r²SCAN puts the filled 5f levels of americium too high and the empty ones too low, so the real gap may be much wider than r²SCAN's, as it was by 1.5 to 2 eV in our tests of three dioxides.", "The ground state's two gaps alone don't show whether spin–orbit coupling has inverted the bands.", "With spin–orbit coupling a gap in r²SCAN+rVV10 is usually too narrow, unless the bands are inverted, so it needn't be nearer the real one than the gap without.", "r²SCAN+rVV10 can choose the wrong magnetic order, or give one to a crystal that really has none."], "caution": "Some of these results are doubtful; see the notes after them.", "structure": {"cell": {"a": 7.398, "b": 4.277, "c": 7.526, "beta": 118.87}, "sites": [["Am", "1a", 0, 0, 0], ["Am", "1b", 0.3291, 0.5, 0.6668], ["Br", "1a", 0.0181, 0, 0.4132], ["Br", "1a", 0.5791, 0, 0.6109], ["Cl", "1a", 0.358, 0, 0.9397], ["Cl", "1b", 0.2637, 0.5, 0.2447], ["Cl", "1b", 0.7357, 0.5, 0.0118], ["Cl", "1b", 0.9773, 0.5, 0.7418]], "relaxed_in": "r²SCAN+rVV10", "starting_structure": "a guess, made by putting other elements into another crystal's structure, with its cell estimated from like compounds, by learned potentials and a fit to DFT's volumes"}, "values": {"curie_temperature_K": null}, "ground_state": {"method": "r²SCAN+rVV10", "program": "dft", "energy_above_hull_meV_per_atom": 5, "magnetic_order": "ferromagnetic"}, "notes_on_the_results": {"notes": ["Because of the f moments of Am, none of the figures below is given as a value.", "They are fitted to E = −Σ J e·e over pairs of unit vectors, so a positive J favours parallel spins. There are 7 couplings, out to 7.4 Å, which take in those of longer bonds. The model lacks a coupling between spins two steps apart along a row of neighbours, at 8.6 Å, which no order in a merely doubled cell can show. The fit misses the energies by 0.15 meV per spin, where those energies span 31 meV per spin. The spins are Am1 6.0 and Am2 6.0 μB, by the orders' net moments. Spin–orbit coupling is left out, and the functional describes the f moments of Am badly, so what follows may be far from the truth.", "The chief couplings in meV, each with the first atom's number of such neighbours: Am1–Am1 +15.5 (2 at 4.28 Å), −10.4 (2 at 7.40 Å); Am2–Am2 −5.2 (2 at 4.28 Å), +11.0 (2 at 7.40 Å); Am1–Am2 +1.1 (2 at 4.76 Å), +2.0 (2 at 4.85 Å), +1.5 (2 at 4.89 Å).", "All of one atom's couplings add up to: Am1 +19.4, Am2 +20.8 meV.", "Cooled in UppASD, the model ends in a spiral or canted state, 11 meV per spin below this order. That gain is 52.1% of the cooled state's energy. In that state the Am2–Am2 pairs at 4.28 Å that are parallel in this order have a mean cosine of −0.96, and the Am1–Am1 pairs at 7.40 Å that are parallel in this order have a mean cosine of −1.00.", "In a classical Monte Carlo (UppASD) the cooled state orders at 94 K, against 201 K in mean field. That state isn't the collinear order that was calculated. In one direction its order has next to no stiffness, since its layers or chains are hardly coupled or since couplings cancel, and a lone layer or chain of such spins never quite orders. So the Monte Carlo's figure is only an estimate: the temperature at which the order spreads across the finite sample that was simulated, or across one of its layers. Whether and where the real crystal orders would depend on its anisotropy and on quantum fluctuations, which are left out. The Curie–Weiss temperature is +78 K for these classical spins."]}, "run_times": {"this_property": ["r²SCAN+rVV10 single point, 2 runs (8 atoms, 96 k-points, spin-polarised): 2.2 to 2.4 min each on 4 vCPUs (Intel Xeon).", "r²SCAN+rVV10 single point, 14 runs (spin-polarised): from 39 s (16 atoms, 48 k-points) to 5.3 min (32 atoms, 24 k-points) on 16 vCPUs, summing to 31 min.", "UppASD, classical Heisenberg Monte Carlo temperature scan with the model's ground state (2 spins and 10 couplings per cell, supercells of some thousands of spins): 31 s on 16 vCPUs (Intel Xeon).", "Together these used 8.6 vCPU-hours."]}}